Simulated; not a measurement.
{"formula": "KH2PO4", "space_group": "Fdd2", "property": "vacancy", "of": {"defect": "K vacancy", "charge": 0}, "method": {"name": "r²SCAN supercell, relaxed in a fixed cell", "program": "dft", "known_error": "In 25 pure metals the vacancy's energy was 0.3 eV from the measured one on average and up to 1.1 eV off, and five vacancies other than O's in compounds with a gap were 0.2 to 1.1 eV too low; no alloy or metallic compound was checked, and of magnetic compounds only two oxides, whose O vacancies were 0.3 and 0.9 eV too high."}, "notes": ["It is in a supercell of 64 atoms that repeats every 10.2 Å.", "In the compound the chemical potential of K is at most its element's, and wherever it is lower, the vacancy costs less by as much.", "Only the neutral defect was calculated, though in a crystal with a gap a charged one may cost less.", "The remaining notes are on the crystal's structure and ground state.", "The gap in r²SCAN is typically 20 to 30% too narrow, by our tests."], "caution": "Some of these results are doubtful; see the notes after them.", "values": {"formation_energy_with_its_atom_put_in_its_element_eV": 6.09, "the_same_with_no_atom_moved_eV": 6.47, "element_as": "bcc K (space group Im-3m)", "change_of_net_moment_muB": 1.0}, "structure": {"cell": {"a": 10.597, "b": 10.522, "c": 6.948}, "sites": [["K", "8a", 0, 0, 0], ["H", "16b", 0.0351, 0.184, 0.6171], ["P", "8a", 0, 0, 0.4805], ["O", "16b", 0.034, 0.3851, 0.1184], ["O", "16b", 0.1161, 0.0343, 0.3652]], "relaxed_in": "r²SCAN", "starting_structure": "a measured one from the Crystallography Open Database"}, "ground_state": {"method": "r²SCAN", "program": "dft", "energy_above_hull_meV_per_atom": 0, "magnetic_order": "none"}, "notes_on_the_results": {"notes": ["Relaxing moves the nearest atoms: 8 O by 0.06 Å outwards on average; 4 H by 0.02 Å outwards; 1 P by 0.27 Å outwards. The distances that shorten by 0.4 Å or more, to under 3.6 Å, are 2 H–O from 1.49 to 1.06 Å.", "The crystal's gap in r²SCAN is 6.27 eV, and the vacancy leaves 1.0 empty states in it, about 0.8 eV above the valence band.", "Many real oxides, nitrides and halides trap a hole on one or two anions beside a cation's vacancy, and a functional without exact exchange tends to spread it. So such a vacancy's empty levels may lie much deeper in the gap, and nothing here shows that it is a shallow acceptor.", "One K lies 6.9 Å away, about as far as the supercell reaches, yet its bond to one H, which is 4.7 Å from the defect, goes from 3.31 to 3.46 Å. So the distortion may be that of the defect and its copies together, and a lone one's may differ. A learned potential (PET-OMat) gave DFT its first guess, and found no other low minimum by pushing the atoms around this vacancy. From the undistorted crystal, DFT reached the same energy."]}, "run_times": {"this_property": ["The learned potential PET-OMat, relaxations of a supercell with a vacancy (63 atoms, 1 defect position): 1.9 min on 16 vCPUs (AMD EPYC).", "r²SCAN relaxation in a fixed cell, 5 runs (2×2×2 k-mesh): from 24 s (63 atoms, 6 steps) to 95 s (63 atoms, spin-polarised, 18 steps) on 16 vCPUs, summing to 4.0 min.", "r²SCAN single point, 7 runs (63 atoms, spin-polarised): from 17 s (2×2×2 k-mesh) to 58 s (3×3×3 k-mesh) on 16 vCPUs (Intel Xeon), summing to 3.7 min.", "r²SCAN single point, 2 runs (16 atoms): 8 s (32 k-points) and 13 s (108 k-points) on 4 vCPUs (Intel Xeon).", "Together these used 2.6 vCPU-hours.", "Its runs, timed or not, include those on the perfect crystal, but not any shared ones behind its element's energy."]}}